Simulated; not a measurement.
{"formula": "BaCaBiI", "space_group": "R-3m", "property": "one free layer's structure and bands, and the energy to peel it off the crystal", "method": {"name": "r²SCAN+rVV10, with HSE06 for the gap that is marked so", "program": "dft", "known_error": "In our tests its exfoliation energies lay within the wide scatter of measurements for three crystals and 35% under the one measurement for a fourth, the gaps of 11 monolayers were on average a fifth narrower than tunnelling spectra give on a substrate (which itself narrows them), and the ionisation energies of three dichalcogenides were within 0.15 eV of the usual values on a substrate, so that with the narrow gaps their affinities came out 0.4 to 0.6 eV too large, while wide-gap BN's ionisation energy was 1.5 eV too small. Those tests were all without HSE06."}, "notes": ["Energies are for each Å² that the layer has in the crystal.", "The layer's other figures leave out spin–orbit coupling.", "The shortest contact between the crystal's layers is I–I.", "The layer was relaxed with about 14 Å of vacuum between its images, keeping its symmetry, and wasn't tested for distortions or unstable vibrations. Its cell is converged to about 0.3% by its stress, with any steps made between relaxations in fixed cells.", "The space group and the ground state are the bulk crystal's, as are the sizes of the errors in the later notes, though their warnings about the method hold for the layer too.", "The remaining notes are on the crystal's structure and ground state.", "Without spin–orbit coupling, the gap in r²SCAN+rVV10 of a compound of Pb, Bi or Po can be far wider than the real one, as it is in PbTe and Bi₂Te₃.", "With spin–orbit coupling a gap in r²SCAN+rVV10 is usually too narrow, so it needn't be nearer the real one than the gap without."], "caution": "Some of these results are doubtful; see the notes after them.", "structure": {"free_layer": {"layer_group_in_its_standard_setting": "p-3m1", "cell": {"a": 5.211, "b": 5.211, "gamma": 120.0}, "columns": ["element", "x", "y", "height_Å"], "atoms": [["Ba", 0.0, 0.0, -4.273], ["Ba", 0.0, 0.0, 4.273], ["Ca", 0.3333, 0.6667, -1.154], ["Ca", 0.6667, 0.3333, 1.154], ["Bi", 0.6667, 0.3333, -2.136], ["Bi", 0.3333, 0.6667, 2.136], ["I", 0.3333, 0.6667, -5.967], ["I", 0.6667, 0.3333, 5.967]], "relaxed_in": "r²SCAN+rVV10"}, "bulk_crystal": {"cell": {"a": 5.317, "c": 42.012}, "sites": [["Ba", "6c", 0, 0, 0.0998], ["Ca", "6c", 0, 0, 0.3057], ["Bi", "6c", 0, 0, 0.3833], ["I", "6c", 0, 0, 0.1975]], "relaxed_in": "r²SCAN+rVV10", "starting_structure": "a calculated one from the Alexandria database"}}, "values": {"exfoliation_energy_meV_per_Å2": 12.2, "exfoliation_energy_meV_per_atom": 37, "layer_band_gap_eV": 2.08, "layer_gap_is_direct": false, "layer_least_direct_gap_eV": 2.18, "layer_valence_top_at": "Γ", "layer_conduction_bottom_at": "M", "layer_band_gap_hse06_eV": 2.36, "layer_band_gap_with_spin_orbit_eV": 1.63, "layer_ionisation_energy_eV": 5.51, "layer_electron_affinity_eV": 3.44, "layer_magnetic_order": "none", "layer_thickness_between_outermost_nuclei_Å": 11.93, "layer_strain_when_freed_percent": -2.0, "layer_spacing_in_the_crystal_Å": 14.0, "shortest_contact_between_layers_Å": 4.02}, "ground_state": {"method": "r²SCAN+rVV10", "program": "dft", "energy_above_hull_meV_per_atom": 34, "magnetic_order": "none"}, "notes_on_the_results": {"notes": ["Where the edges lie is less sure than the gap, since other valleys may come close.", "In HSE06, by the DFT code, at the same positions and without spin–orbit coupling, the layer's gap is 2.36 eV, indirect by 0.12 eV. The crystal's gap in HSE06 is 2.31 eV.", "In the DFT code's r²SCAN+rVV10, the layer's gap is 1.63 eV with spin–orbit coupling and 2.08 eV without."]}, "run_times": {"this_property": ["r²SCAN+rVV10 single point, 11 runs (8 atoms): from 6 s to 20 s (both of those: 50 k-points) on 4 vCPUs, summing to 2.4 min.", "r²SCAN+rVV10 relaxation in a fixed cell, 3 runs (8 atoms, 25 k-points, cell with vacuum): from 21 s to 23 s (both of those: 5 steps) on 4 vCPUs (Intel Xeon), summing to 67 s.", "r²SCAN+rVV10 single point with band energies, 2 runs (8 atoms, 25 k-points, bands at 34 k-points, cell with vacuum): 8 to 17 s each on 16 vCPUs.", "r²SCAN+rVV10 single point with band energies, 2 runs (8 atoms, 25 k-points, bands at 20 k-points, cell with vacuum): 25 to 28 s each on 4 vCPUs (Intel Xeon).", "HSE06 single point with band energies, 2 runs (8 atoms, bands at 2 k-points): 19 s (49 k-points) and 29 s (25 k-points, cell with vacuum) on 16 vCPUs.", "r²SCAN+rVV10+SOC single point with band energies, 2 runs (8 atoms, 16 k-points, cell with vacuum): 20 s (bands at 10 k-points) and 34 s (with a search for the band edges over many further k-points) on 16 vCPUs (Intel Xeon).", "Together these used 51 vCPU-minutes."]}}